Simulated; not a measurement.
{"formula": "C6H8K2O8", "space_group": "P2_1/c", "property": "orbital make-up of the electronic states", "method": {"name": "r²SCAN+rVV10, with Löwdin's projections of the states", "program": "our DFT code", "known_error": "In our tests on 61 crystals, our DFT code and VASP agreed within 0.05 eV on a centre and 1 point on a share nine times in ten, but another choice of orbitals often changes a share by 10 to 60% of itself, and typically moves a centre by 0.1 eV, or by 0.3 for an early metal's d and 0.7 for a metal's p."}, "notes": ["Our DFT code projects the states on free atoms' orbitals, made orthogonal by Löwdin's method, and our own script averages over energy, so counts and shares are approximate.", "A shell's centre is the mean energy of the middle 80% of its filled states, over all its element's atoms, and its marks are the means around their 10% and 90% points. Its count includes its share of the bonds, so a formally empty shell has one too.", "What a shell has below the lowest energy that is counted, as in the 2s bands of N, O and F, is left out, so its count can be short.", "Energies are from the valence-band top, and states are counted down to −12 eV, or −17 for K 3p. A shell may have gaps between its marks, so its centre is a mean and needn't be a level. Weight in a distant band can pull a mark far out, and the centre too.", "The shares of the highest filled and the lowest empty state are means over any states that are degenerate with them. Those within 0.3 eV can differ, since a flatter band nearby can outweigh that state.", "The rest of the states lies in shells that aren't named, such as most elements' outer s, or in no orbital, as between the atoms. Most metals' empty p shells aren't projected on, so their neighbours' counts and shares take in part of that weight.", "The remaining notes are on the crystal's structure and ground state.", "The gap in r²SCAN+rVV10 is typically 20 to 30% too narrow, by our tests."], "structure": {"cell": {"a": 4.898, "b": 7.067, "c": 13.028, "beta": 95.1}, "sites": [["K", "4e", 0.0421, 0.1991, 0.1828], ["H", "4e", 0.0856, 0.1928, 0.9294], ["H", "4e", 0.2553, 0.5301, 0.0622], ["H", "4e", 0.3678, 0.6804, 0.4767], ["H", "4e", 0.4529, 0.5245, 0.8054], ["C", "4e", 0.4369, 0.6411, 0.6374], ["C", "4e", 0.4709, 0.5525, 0.0487], ["C", "4e", 0.4856, 0.2333, 0.9619], ["O", "4e", 0.1944, 0.6666, 0.659], ["O", "4e", 0.2225, 0.1873, 0.9896], ["O", "4e", 0.3519, 0.52, 0.8679], ["O", "4e", 0.3861, 0.0497, 0.8061]], "relaxed_in": "r²SCAN+rVV10", "starting_structure": "a measured one from the Crystallography Open Database"}, "values": {"filled_shells": {"K 3p": {"electrons_per_atom": 6.0, "centre_eV": -11.5, "lower_mark_eV": -11.6, "upper_mark_eV": -11.3}, "H 1s": {"electrons_per_atom": 0.5, "centre_eV": -5.7, "lower_mark_eV": -9.5, "upper_mark_eV": -1.8}, "C 2p": {"electrons_per_atom": 2.3, "centre_eV": -5.54, "lower_mark_eV": -9.2, "upper_mark_eV": -1.3}, "O 2p": {"electrons_per_atom": 4.8, "centre_eV": -3.24, "lower_mark_eV": -7.6, "upper_mark_eV": -0.5}}, "shares_within_0.3_eV_of_the_valence_band_top_percent": {"O 2p": 69, "C 2p": 25, "H 1s": 2, "the rest": 4}, "shares_within_0.3_eV_of_the_conduction_band_bottom_percent": {"C 2p": 52, "O 2p": 32, "H 1s": 5, "the rest": 11}, "shares_of_the_highest_filled_state_percent": {"O 2p": 68, "C 2p": 28, "H 1s": 1, "the rest": 4}, "shares_of_the_lowest_empty_state_percent": {"C 2p": 52, "O 2p": 34, "H 1s": 6, "the rest": 8}}, "ground_state": {"method": "r²SCAN+rVV10", "program": "our DFT code", "energy_above_hull_meV_per_atom": 140, "magnetic_order": "none"}, "notes_on_the_results": {"notes": ["The highest energy at which K 3p holds most of the states is −11.30 eV, with no empty range between that and the next filled states."]}, "run_times": {"this_property": ["Our DFT code, r²SCAN+rVV10 single point with density of states (48 atoms, 60 k-points, 480-point k-mesh for the density of states): 81 s on 16 vCPUs (AMD EPYC)."]}}